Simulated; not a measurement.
{"formula": "Ba6AgBi2I3", "space_group": "C2/m", "property": "magnetic ground state among collinear orders", "method": {"name": "r²SCAN+rVV10", "program": "dft", "known_error": "On metals with no moment on V to Ni or in an f shell in our tests, it told rightly whether a magnet has a net moment or is an antiferromagnet in 4 of 7, gave moments to 7 of 18 that have no magnetic order, and made weak magnets' moments several times too large. Its competing phases and elements may have used any of our builds. Put on one zero, their energies agreed within 0.13 meV per atom in nine of ten, but about one magnetic run in fifty ended in another state."}, "notes": ["The moments are spins alone, and a site's is that within a sphere whose radius is about 0.4 of its atom's shortest bond.", "A label such as Ba1 counts that element's sites, in the structure's order.", "The values leave out spin–orbit coupling."], "caution": "Some of these results are doubtful; see the notes after them.", "structure": {"cell": {"a": 21.885, "b": 5.025, "c": 10.049, "beta": 105.05}, "sites": [["Ba", "4i", 0.1569, 0, 0.0898], ["Ba", "4i", 0.1732, 0, 0.5693], ["Ba", "4i", 0.5, 0, 0.7642], ["Ag", "2a", 0, 0, 0], ["Bi", "4i", 0.3383, 0, 0.6731], ["I", "2c", 0, 0, 0.5], ["I", "4i", 0.328, 0, 0.1659]], "relaxed_in": "r²SCAN+rVV10", "starting_structure": "a calculated one from the Alexandria database"}, "values": {"magnetic_order": "antiferromagnetic", "kind_of_order_is_decided_in_this_method": true, "net_moment_μB_per_formula_unit": 0.0, "site_moments_μB": {"Ba1": [0.04, -0.04], "Ba3": [0.1, -0.1], "Ag": [0.12, -0.12], "Bi": [0.01, -0.01], "I2": [0.01, -0.01]}, "list_of_orders": [{"order": "spins opposed in none of the Ag–Ag pairs at 5.02 Å, all at 10.07 Å and none at 11.25 Å", "energy_meV_per_magnetic_atom": -7.6}, {"order": "the ground state's order (spins opposed in none of the Ag–Ag pairs at 5.02 Å, all at 10.07 Å and all at 11.25 Å)", "energy_meV_per_magnetic_atom": -7.1}, {"order": "spins opposed in none of the Ag–Ag pairs at 5.02 Å, none at 10.07 Å and all at 11.25 Å", "energy_meV_per_magnetic_atom": -4.1}, {"order": "parallel spins", "energy_meV_per_magnetic_atom": 0}, {"order": "spins opposed in all of the Ag–Ag pairs at 5.02 Å, all at 10.07 Å and half at 11.25 Å", "energy_meV_per_magnetic_atom": 4.9}]}, "ground_state": {"method": "r²SCAN+rVV10", "program": "dft", "energy_above_hull_meV_per_atom": 41}, "notes_on_the_results": {"notes": ["By their coarse meshes of k-points, the list's energies can be several meV off.", "Spins are parallel out to 5.03 Å, and opposed in half of the Ag–Ag pairs at 10.05 Å and in all at 11.23 Å. Each spin is spread over several atoms or lies between them. The spin density's absolute value adds up to 1.50 μB per formula unit, and the moments within atomic spheres, without their signs, to 0.42. The state that counts as parallel spins has a net moment of 1.47 μB per formula unit. DFT often gives a metal weak moments that the real one lacks, so this one's may not be real.", "This is the lowest state found from 16 collinear starts. The list's distances and energies, per Ag, are from rougher runs with fewer k-points, on the structure relaxed from parallel spins. With the two compared states relaxed and with the full k-points, this state lies 12.2 meV per Ag below parallel spins. Most of the moment lies outside the spheres of the atoms that count as magnetic, so these energies aren't couplings between those atoms' spins. The list leaves out the starts that lost their opposed spins, or that were compared only on other k-points, and some higher states. With the full k-points, the start that is lowest in the list ends 4.1 meV per Ag above this order, before either is relaxed. On the structure relaxed from parallel spins, this order lies 11.7 meV per Ag below them with the full k-points, and 10.0 below them with a finer mesh."]}}